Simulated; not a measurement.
{"property": "hyperfine couplings of a paramagnetic defect, as ESR and ENDOR would see them", "host": "β-Si₃N₄", "formula": "Si3N4", "defect": "Fe on a site of Si", "symbol": "Fe_Si", "charge": -2, "spin_S": "2", "method": "Every coupling is calculated by DFT, and not measured, in the plane-wave PAW program VASP 6.6.1 (a patched build), with the tensors as in Szász, Hornos, Marsman and Gali (Phys. Rev. B 88, 075202). Each is under its method's name: the screened hybrid HSE06; DD-PBE0, an unscreened hybrid with a share of 1/ε∞ = 0.248 of exact exchange (with ε∞ from r²SCAN in our DFT code); the meta-GGA r²SCAN; or the GGA PBEsol. With less exact exchange a trapped carrier tends to spread further. The cell has 168 sites, on r²SCAN's lattice from our DFT code, with the Γ point alone, a cutoff of 400 eV and the PAW files Fe_pv, N and Si_GW. The starting structure and the spin came from an earlier search over sites, shapes and spins, in r²SCAN and HSE06 in our DFT code. HSE06 relaxed it at that spin, aiming at forces under 0.05 eV/Å. Each method was then made self-consistent at that one structure and spin, from HSE06's orbitals. The contact term includes VASP's perturbative term for the core's polarisation at Fe and N, which VASP finds with a GGA's potential in every method. It leaves out the frozen core's polarisation at Si. No zero-field splitting is given, since this method can't give one for spins on heavier atoms or on separate anions. The calculation is scalar-relativistic, with no spin–orbit coupling, and so has no g shift and no orbital term. It has no vibrations either. Nuclear spins, moments and abundances are from EasySpin's table, after Stone (IAEA INDC(NDS)-0658 and 0650).", "lab_check": "For transition-metal guests' own nuclei, the method missed its check against 28 measured couplings: HSE06's median error in a coupling's size was 39%, with 8 within 30%. DD-PBE0's was 39%, r²SCAN's 51% and PBEsol's 48%. Even the 16 d³ and d⁵ ions of V to Fe, which have little orbital moment, were all too small in size in HSE06, by 30 to 57%. The 5 d⁷ and d⁸ ions of Co, Ni and Cu, whose orbital term is left out, were all too large, by 15 to 216%. For nuclei other than transition-metal guests' own, the method passed its check against 73 measured couplings of 45 centres: HSE06's median error in a coupling's size was 7%, with 65 within 30%. DD-PBE0's was 7%, r²SCAN's 10% and PBEsol's 19%. HSE06's median error in 16 measured quadrupole couplings' sizes was 8%, and 58 of 71 centres had the point group of their source's model. Signs weren't checked, and many of the measured values were read from abstracts or from others' tables. Another 8 measured centres have no finished calculation.", "known_error": "In tests in HSE06 on a few centres, the largest coupling of the atom with the most spin changed by up to 7% in a cell twice as large (5 centres, in SiC, AlN, Si₃N₄ and HfO₂), by up to 3% with a higher cutoff and finer grids (9 centres), and by under 1% when relaxed further (10). In the first two of those tests, weaker couplings changed by up to 11% and 6%. All of those were at the Γ point. For five more centres in smaller cells of InGaZnO₄, In₂O₃ and ZnO, three of them at a mean-value point, the higher cutoff and finer grids changed none by over 4%. In narrower gaps the spin reaches further, and the errors are larger: for Se⁺ in Si, in PBEsol, 512 sites on a mesh changed the nearest Si's coupling by about 20%, and a weaker one by over a factor of two. Each PAW file was tested on a few small radicals or free ions, against all-electron X2C in PySCF in the same functional, with the coupling's operator by our own code. Each isotope below has VASP's error in a for the worst test with s-like spin, and for the worst with pure p or d spin, whose a comes from polarisation alone, where there was such a test. Those errors are percentages of the all-electron HSE06 value, and a positive one lies on the side away from zero. With p or d spin, much of r²SCAN's and PBEsol's difference from HSE06 in a is this error in the core's treatment, so b and the atoms' spins compare the functionals more fairly. The field gradients weren't tested in that way. Quadrupole couplings of B, Zn, Ga, Ge and In may be somewhat off. Searching 47 defects again, with three times the random moves, found a state that was over 0.1 eV lower at 5 of their 154 stable charges (3%), all in oxides.", "definitions": "Couplings are for H = S·A·I, with the state's whole spin S, and include the sign of the isotope's magnetic moment. The isotropic part a is the contact term. The axial part b is half of the dipolar principal value of largest size, so an axial tensor has a + 2b along its axis and a − b across it. At g = 2, 28.0 MHz splits a line by 1 mT. Vzz is the electric field gradient's principal value of largest size, and η is |Vxx − Vyy|/|Vzz|. In the methods other than HSE06, b and Vzz are from the principal values whose axes lie nearest to HSE06's. An atom's spin is the net spin, in electrons, of all the space that is nearer to it than to any other atom, so a vacancy's is shared among its neighbours. The parts by angular momentum are those within its PAW sphere, which misses much of a diffuse orbital and can take in some of a neighbour's. Places are in Å from the defect's middle. They and the axes are in the Cartesian frame of the primitive cell below. A small v is a vacancy.", "notes": ["Spin lies in the d shell of Fe. Except in high-spin d⁵ and octahedral d³, the missing orbital term can change its couplings by up to a factor of three, or even their sign."], "structure_in_HSE06": {"in_words": "One Fe lies on a 4-fold site of Si, with 4 N at 1.95 to 1.97 Å.", "atoms_as_element_x_y_z_spin": ["Fe 0.00 0.00 0.00 3.58", "N 0.83 0.53 -1.67 0.06", "N 0.83 0.53 1.68 0.06", "N -0.32 -1.92 0.00 0.07", "N -1.81 0.79 0.00 0.07"]}, "spin_on_all_atoms_by_element": {"HSE06": {"Fe": 3.58, "N": 0.33, "Si": 0.09}, "DD-PBE0": {"Fe": 3.58, "N": 0.33, "Si": 0.09}, "r²SCAN": {"Fe": 3.49, "N": 0.42, "Si": 0.1}, "PBEsol": {"Fe": 3.35, "N": 0.53, "Si": 0.13}}, "isotopes": {"⁵⁷Fe": {"I": "1/2", "γ/2π_MHz/T": 1.379, "natural_abundance_percent": 2.119, "tests_on_radicals": {"with pure d spin": {"all_electron_a_in_HSE06_MHz": -40.0, "VASP's_error_percent": {"HSE06": -3, "r²SCAN": 23, "PBEsol": 2}}}}, "²⁹Si": {"I": "1/2", "γ/2π_MHz/T": -8.465, "natural_abundance_percent": 4.6832, "tests_on_radicals": {"with s-like spin": {"all_electron_a_in_HSE06_MHz": -416, "VASP's_error_percent": {"HSE06": 1, "r²SCAN": -5, "PBEsol": 2}}, "with pure p spin": {"all_electron_a_in_HSE06_MHz": -145, "VASP's_error_percent": {"HSE06": 3, "r²SCAN": -15, "PBEsol": 8}}, "VASP's_error_in_b_in_HSE06_percent": -1}}, "¹⁴N": {"I": "1", "γ/2π_MHz/T": 3.078, "Q_barn": 0.02044, "natural_abundance_percent": 99.632, "tests_on_radicals": {"with s-like spin": {"all_electron_a_in_HSE06_MHz": 127, "VASP's_error_percent": {"HSE06": 2, "r²SCAN": 13, "PBEsol": 5}}, "with pure p spin": {"all_electron_a_in_HSE06_MHz": 26.2, "VASP's_error_percent": {"HSE06": 6, "r²SCAN": 67, "PBEsol": 22}}, "VASP's_error_in_b_in_HSE06_percent": 3}}}, "about_the_shells": "No symmetry was imposed on the runs. The approximate point group has those of the crystal's operations that keep the nearby atoms within 0.07 Å (0.2 Å in a flexible network, if its bonds match), and the main spins and their couplings within 15%, in HSE06 or on a mesh if one was run. Spins and tensors are averaged over it, since the supercell and its k-point often have less symmetry than the defect. Where they split like nuclei by more than that, the group found is too low. A shell is the nuclei of one element that lie about as far from the defect's middle and whose principal values match within about 5% of the largest, by symmetry or by chance. Its values are their mean, and its place, neighbours and axis are those of one of them. Only the defect's own atoms, those with the most spin and the most strongly coupled are given, and none that lies nearly as close to the defect's image in the next cell. The values are for one frozen structure, whose spin can be gathered on fewer atoms than ESR finds. A real centre that hops or tunnels between like distortions shows their average, and one on another of the host's sites may differ.", "approximate_point_group": "Cs", "shells": [{"nucleus": "⁵⁷Fe", "count": 1, "role": "the defect's own and the one with the most spin in HSE06", "place_Å": "0.00 0.00 0.00", "neighbours": "4 N at 1.95 to 1.97 Å", "spin_on_each_atom": {"HSE06": 3.577, "DD-PBE0": 3.575, "r²SCAN": 3.488, "PBEsol": 3.347}, "spin_in_its_sphere_in_HSE06": {"s": 0.02, "p": 0.069, "d": 3.406}, "isotropic_a_MHz": {"HSE06": -14.7, "DD-PBE0": -14.9, "r²SCAN": -11.2, "PBEsol": -11.9}, "core's_part_of_a_in_HSE06_MHz": -28.9, "axial_b_MHz": {"HSE06": -5.48, "DD-PBE0": -5.48, "r²SCAN": -4.78, "PBEsol": -4.74}, "principal_values_in_HSE06_MHz": [-25.6, -10.8, -7.54], "axis_of_b_in_HSE06": "0.88 0.48 0.00"}, {"nucleus": "²⁹Si", "count": 2, "place_Å": "-2.53 1.16 1.44", "from_the_nearest_atom_with_the_most_spin_Å": 3.14, "neighbours": "4 N at 1.66 to 1.76 Å", "spin_on_each_atom": {"HSE06": 0.011, "DD-PBE0": 0.011, "r²SCAN": 0.013, "PBEsol": 0.016}, "spin_in_its_sphere_in_HSE06": {"s": 0.002, "p": 0.004, "d": 0.004}, "isotropic_a_MHz": {"HSE06": -3.63, "DD-PBE0": -3.66, "r²SCAN": -4.12, "PBEsol": -4.74}, "axial_b_MHz": {"HSE06": -0.48, "DD-PBE0": -0.48, "r²SCAN": -0.47, "PBEsol": -0.46}, "principal_values_in_HSE06_MHz": [-4.6, -3.45, -2.84], "axis_of_b_in_HSE06": "0.74 -0.33 -0.59"}, {"nucleus": "¹⁴N", "count": 1, "place_Å": "-1.81 0.79 0.00", "from_the_nearest_atom_with_the_most_spin_Å": 1.97, "neighbours": "2 Si at 1.66 Å and 1 Fe at 1.97 Å", "spin_on_each_atom": {"HSE06": 0.067, "DD-PBE0": 0.067, "r²SCAN": 0.086, "PBEsol": 0.103}, "spin_in_its_sphere_in_HSE06": {"s": 0.004, "p": 0.024}, "isotropic_a_MHz": {"HSE06": 3.03, "DD-PBE0": 3.04, "r²SCAN": 4.24, "PBEsol": 3.32}, "core's_part_of_a_in_HSE06_MHz": -0.46, "axial_b_MHz": {"HSE06": 0.54, "DD-PBE0": 0.54, "r²SCAN": 0.59, "PBEsol": 0.61}, "principal_values_in_HSE06_MHz": [4.11, 2.67, 2.31], "axis_of_b_in_HSE06": "0.97 -0.24 0.00", "quadrupole_coupling_eQVzz/h_MHz": {"HSE06": -1.5, "DD-PBE0": -1.5, "r²SCAN": -1.41, "PBEsol": -1.41}, "η_in_HSE06": 0.96}, {"nucleus": "¹⁴N", "count": 1, "place_Å": "-0.32 -1.92 0.00", "from_the_nearest_atom_with_the_most_spin_Å": 1.95, "neighbours": "2 Si at 1.65 Å and 1 Fe at 1.95 Å", "spin_on_each_atom": {"HSE06": 0.073, "DD-PBE0": 0.073, "r²SCAN": 0.093, "PBEsol": 0.114}, "spin_in_its_sphere_in_HSE06": {"s": 0.004, "p": 0.028}, "isotropic_a_MHz": {"HSE06": 2.76, "DD-PBE0": 2.77, "r²SCAN": 3.87, "PBEsol": 3.02}, "core's_part_of_a_in_HSE06_MHz": -0.57, "axial_b_MHz": {"HSE06": 0.6, "DD-PBE0": 0.6, "r²SCAN": 0.68, "PBEsol": 0.68}, "principal_values_in_HSE06_MHz": [3.97, 2.68, 1.64], "quadrupole_coupling_eQVzz/h_MHz": {"HSE06": 1.33, "DD-PBE0": 1.34, "r²SCAN": 1.24, "PBEsol": 1.03}, "η_in_HSE06": 0.61}, {"nucleus": "²⁹Si", "count": 2, "place_Å": "2.14 1.53 -1.49", "from_the_nearest_atom_with_the_most_spin_Å": 3.02, "neighbours": "4 N at 1.65 to 1.76 Å", "spin_on_each_atom": {"HSE06": 0.007, "DD-PBE0": 0.007, "r²SCAN": 0.006, "PBEsol": 0.008}, "spin_in_its_sphere_in_HSE06": {"s": 0.001, "p": 0.003, "d": 0.003}, "isotropic_a_MHz": {"HSE06": -1.31, "DD-PBE0": -1.34, "r²SCAN": -0.96, "PBEsol": -1.61}, "axial_b_MHz": {"HSE06": -0.58, "DD-PBE0": -0.58, "r²SCAN": -0.59, "PBEsol": -0.57}, "principal_values_in_HSE06_MHz": [-2.46, -0.81, -0.65], "axis_of_b_in_HSE06": "0.75 0.49 -0.44"}, {"nucleus": "¹⁴N", "count": 2, "place_Å": "0.83 0.53 1.68", "from_the_nearest_atom_with_the_most_spin_Å": 1.95, "neighbours": "2 Si at 1.64 to 1.65 Å and 1 Fe at 1.95 Å", "spin_on_each_atom": {"HSE06": 0.064, "DD-PBE0": 0.065, "r²SCAN": 0.08, "PBEsol": 0.102}, "spin_in_its_sphere_in_HSE06": {"s": 0.002, "p": 0.025}, "isotropic_a_MHz": {"HSE06": 1.38, "DD-PBE0": 1.39, "r²SCAN": 2.41, "PBEsol": 1.53}, "core's_part_of_a_in_HSE06_MHz": -0.53, "axial_b_MHz": {"HSE06": -0.5, "DD-PBE0": -0.5, "r²SCAN": -0.61, "PBEsol": -0.66}, "principal_values_in_HSE06_MHz": [2.34, 1.42, 0.39], "quadrupole_coupling_eQVzz/h_MHz": {"HSE06": 1.1, "DD-PBE0": 1.11, "r²SCAN": 0.96, "PBEsol": 0.8}, "η_in_HSE06": 0.67}, {"nucleus": "²⁹Si", "count": 1, "place_Å": "-1.89 -2.42 0.00", "from_the_nearest_atom_with_the_most_spin_Å": 3.08, "neighbours": "4 N at 1.65 to 1.75 Å", "spin_on_each_atom": {"HSE06": 0.011, "DD-PBE0": 0.011, "r²SCAN": 0.013, "PBEsol": 0.016}, "spin_in_its_sphere_in_HSE06": {"p": 0.003, "d": 0.004}, "isotropic_a_MHz": {"HSE06": -0.83, "DD-PBE0": -0.84, "r²SCAN": -1.53, "PBEsol": -1.97}, "axial_b_MHz": {"HSE06": -0.4, "DD-PBE0": -0.4, "r²SCAN": -0.38, "PBEsol": -0.35}, "principal_values_in_HSE06_MHz": [-1.63, -0.48, -0.38], "axis_of_b_in_HSE06": "0.67 0.74 0.00"}, {"nucleus": "²⁹Si", "count": 1, "place_Å": "1.08 -2.79 0.00", "from_the_nearest_atom_with_the_most_spin_Å": 2.99, "neighbours": "4 N at 1.65 to 1.75 Å", "spin_on_each_atom": {"HSE06": 0.008, "DD-PBE0": 0.008, "r²SCAN": 0.009, "PBEsol": 0.012}, "spin_in_its_sphere_in_HSE06": {"p": 0.002, "d": 0.003}, "isotropic_a_MHz": {"HSE06": -0.4, "DD-PBE0": -0.42, "r²SCAN": -0.7, "PBEsol": -0.99}, "axial_b_MHz": {"HSE06": -0.55, "DD-PBE0": -0.55, "r²SCAN": -0.56, "PBEsol": -0.54}, "principal_values_in_HSE06_MHz": [-1.51, 0.25, 0.05], "axis_of_b_in_HSE06": "-0.30 0.96 0.00"}], "agreement_between_methods": {"about": "Each is against HSE06. The overlap is 1 − Σ|s − s′|/Σ(|s| + |s′|) over all atoms, and is 1 where their spins are the same. The counts and the mean are over the shells above that have a principal value of 5 MHz or more in HSE06, and the mean is of the changes' sizes, in the principal value whose axis lies nearest to that of HSE06's largest. DD-PBE0 has nearly HSE06's share of exact exchange in this host, so their agreement is little test.", "DD-PBE0": {"overlap_of_the_atoms'_spins": 1.0, "shells_with_the_same_sign_of_a": "1 of 1", "mean_change_in_the_largest_principal_value_percent": 1}, "r²SCAN": {"overlap_of_the_atoms'_spins": 0.98, "shells_with_the_same_sign_of_a": "1 of 1", "mean_change_in_the_largest_principal_value_percent": 19}, "PBEsol": {"overlap_of_the_atoms'_spins": 0.94, "shells_with_the_same_sign_of_a": "1 of 1", "mean_change_in_the_largest_principal_value_percent": 17}}, "host_crystal": {"space_group": "P6_3/m", "primitive_cell_Å": ["0.0000 0.0000 -2.9061", "3.8027 -6.5865 0.0000", "-7.6055 0.0000 0.0000"], "supercell_matrix": [[0, 2, 1], [0, 1, -1], [-4, -1, 0]], "nearest_image_Å": 13.2}, "run_times": ["a rough start in PBEsol or PBEsol+U, an HSE06 relaxation, and the couplings in HSE06 and then in the three other methods, in VASP (168 atoms): 3,491 s on 16 vCPUs (AMD EPYC)."]}